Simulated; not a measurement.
{"formula": "Ga3AsS3", "space_group": "Cm", "property": "large polarons", "method": {"name": "r²SCAN, by Fröhlich's model and Feynman's solution of it, from the band masses, the Born charges and the vibrations at Γ", "program": "dft", "known_error": "In our tests on six simple semiconductors and halides, the electrons' coupling lay within 20% of the value that follows from measurements in five (listed by Devreese, arXiv:cond-mat/0004497) and was half of it in CuCl (whose measured phonon we took from memory), and holes, edges of d or f bands and compounds of Pb, Bi or Po weren't tested."}, "notes": ["Spin–orbit coupling is left out. Where an edge is made of the levels of As, other than s levels, it can change that carrier's mass severalfold, and the other values change with the mass.", "Masses are in electron masses, at the polar phonons' energy from each band edge, and α is the Fröhlich coupling. The model leaves out short-range forces, which can trap a carrier whatever its α.", "Here k is in the reciprocal vectors of the cell that is given.", "The remaining notes are on the crystal's structure and ground state.", "The gap in r²SCAN is typically 20 to 30% too narrow, by our tests."], "caution": "Some of these results are doubtful; see the notes after them.", "values": {"electron_frohlich_coupling": 0.489, "electron_polaron_binding_meV": 16, "electron_polaron_mass_m_e": 0.2, "hole_frohlich_coupling": 1.07, "hole_polaron_binding_meV": 37, "hole_polaron_mass_m_e": 0.92, "mean_longitudinal_polar_phonon_meV": 32}, "structure": {"cell": {"a": 12.757, "b": 3.783, "c": 6.638, "beta": 99.28}, "sites": [["Ga", "2a", 0, 0, 0], ["Ga", "2a", 0.2238, 0, 0.7624], ["Ga", "2a", 0.4926, 0, 0.4969], ["As", "2a", 0.418, 0, 0.8096], ["S", "2a", 0.1756, 0, 0.0666], ["S", "2a", 0.6749, 0, 0.5527], ["S", "2a", 0.9311, 0, 0.3077]], "relaxed_in": "r²SCAN", "starting_structure": "a calculated one, made by putting other elements into a structure from the Materials Project or the Crystallography Open Database and relaxing it with the learned potential PET-OMat"}, "ground_state": {"method": "r²SCAN", "program": "dft", "energy_above_hull_meV_per_atom": 22, "magnetic_order": "none"}, "notes_on_the_results": {"notes": ["ε∞ is 6.55 and ε₀ is 10.1, and 1/ε∞ − 1/ε₀, as a mean over directions, is 0.0531. The longitudinal polar modes that screen most lie between 12 and 51 meV. One mean stands for them only roughly.", "Electrons, at Γ: the conductivity mass is 0.18, and α uses ⟨√m⟩² = 0.19. Summed over the polar modes, α is 0.49, and with a mean phonon of 33 meV the length √(ħ/2mω) is 24.7 Å. The polaron is bound by 16.0 meV, and its mass is 0.20. Another valley at the zone-boundary point k = (1, 0, 0), 0.15 eV further from the gap, is left out.", "Holes, at the zone-boundary point k = (1, 0, 0): the conductivity mass is 0.65, and α uses ⟨√m⟩² = 1.0. Summed over the polar modes, α is 1.07, and with a mean phonon of 34 meV the length √(ħ/2mω) is 10.4 Å. The polaron is bound by 36.6 meV, and its mass is 0.92. With the band's anisotropy, the coupling is taken to add to the polaron's mass as α = 1.86 would in a round band. By direction and band, the masses run from about 0.24 to 8.0 or more, so one mass stands for them only roughly.", "With so narrow a calculated gap, ε∞ and a light band's mass can be far off, and the polarons' values with them."]}, "run_times": {"this_property": ["r²SCAN DFPT Γ-point phonons, permittivity and Born charges with their ground state (7 atoms, 128 k-points, 432-point k-mesh for the density and further k-points of its own for the field's response): 67 s on 16 vCPUs (AMD EPYC).", "r²SCAN single point with band energies, 4 runs (7 atoms, 72 k-points): from 7 s (bands at 5 k-points) to 14 s (bands at 105 k-points) on 4 vCPUs (AMD EPYC), summing to 41 s.", "Together these used 21 vCPU-minutes."]}}